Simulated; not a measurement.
{"formula": "Ta2Co2AlSb", "space_group": "I-42d", "property": "Seebeck coefficient against doping and temperature", "of": {"carriers": "holes"}, "method": {"name": "Boltzmann equation at a constant relaxation time, on HSE06's bands with spin–orbit coupling, as our own script fitted them to its levels and r²SCAN's", "program": "The DFT code and BoltzTraP2 26.3.1", "known_error": "In our only tests with gaps over 1 eV in r²SCAN, on three oxides and TiCoSb, whose gaps reach 2.2 eV, it fell short of all 14 measured coefficients, typically by a third."}, "notes": ["In an intermetallic compound of a transition metal, HSE06 can make the gap far too wide.", "Each mass is that of one parabolic band with as many holes and the same conductivity or Seebeck coefficient.", "The values without an axis are for grains of all orientations side by side.", "While one sign of carrier conducts, the coefficient depends on how the relaxation time changes with energy, and not on its length. The second set of values has scattering in proportion to the density of states, which in doped crystals missed measurements by more, nearly always falling short, and sometimes had the wrong sign.", "Doping only moves the Fermi level in the static crystal's bands, which is crude at 10²¹ per cm³. Phonon drag and polarons are left out, and whether the crystal can be so doped or so heated isn't calculated.", "The remaining notes are on the crystal's structure and ground state.", "r²SCAN puts the magnetic metals Cr, Fe and Co too low in energy beside many of their compounds, so one that has been made can seem unstable, most of all where that element is among its competing phases.", "In an intermetallic compound, boride, carbide or silicide of a transition metal, the gap in r²SCAN can be too wide as well as too narrow."], "caution": "Some of these results are doubtful; see the notes after them.", "values": {"net_doping_per_cm3": [1e+18, 1e+19, 1e+20, 1e+21], "seebeck_coefficient_microvolt_per_K": {"300 K": [540, 343, 166, 74], "600 K": [671, 474, 284, 139], "900 K": [733, 561, 366, 191]}, "seebeck_coefficient_with_scattering_by_density_of_states_microvolt_per_K": {"300 K": [470, 275, 100, -19], "600 K": [574, 376, 185, 25], "900 K": [630, 454, 259, 79]}, "seebeck_coefficient_by_axis_microvolt_per_K": {"a": {"300 K": [538, 341, 163, 69], "600 K": [666, 469, 279, 135], "900 K": [733, 557, 362, 188]}, "c": {"300 K": [553, 358, 184, 93], "600 K": [700, 502, 312, 157], "900 K": [731, 582, 387, 206]}}, "conductivity_over_relaxation_time_1e18_per_ohm_m_s": {"300 K": [0.031, 0.31, 3.0, 21], "600 K": [0.023, 0.23, 2.2, 16], "900 K": [0.015, 0.14, 1.4, 11]}, "conductivity_over_relaxation_time_by_axis_1e18_per_ohm_m_s": {"a": {"300 K": [0.04, 0.41, 4.0, 26], "600 K": [0.029, 0.29, 2.8, 19], "900 K": [0.018, 0.18, 1.7, 14]}, "c": {"300 K": [0.011, 0.12, 1.2, 12], "600 K": [0.01, 0.1, 1.0, 8.5], "900 K": [0.0075, 0.072, 0.71, 6.2]}}, "undoped_seebeck_coefficient_microvolt_per_K": {"600 K": -115, "900 K": -246}, "undoped_seebeck_coefficient_with_scattering_by_density_of_states_microvolt_per_K": {"600 K": 26, "900 K": -214}, "undoped_seebeck_coefficient_by_axis_microvolt_per_K": {"a": {"600 K": 46, "900 K": -160}, "c": {"600 K": -592, "900 K": -482}}, "undoped_conductivity_over_relaxation_time_1e18_per_ohm_m_s": {"600 K": 2.5e-05, "900 K": 0.0035}, "undoped_conductivity_over_relaxation_time_by_axis_1e18_per_ohm_m_s": {"a": {"600 K": 2.9e-05, "900 K": 0.0039}, "c": {"600 K": 1.9e-05, "900 K": 0.0028}}, "undoped_carriers_of_each_sign_per_cm3": {"600 K": 510000000000000.0, "900 K": 8.9e+16}, "fermi_level_below_the_valence_band_top_eV": {"300 K": [-0.09, -0.03, 0.04, 0.18], "600 K": [-0.26, -0.14, -0.02, 0.13], "900 K": [-0.48, -0.31, -0.12, 0.07]}, "conductivity_mass_in_electron_masses": {"300 K": [0.91, 0.91, 0.92, 1.3], "600 K": [1.2, 1.2, 1.3, 1.8], "900 K": [2.0, 2.0, 2.0, 2.5]}, "seebeck_mass_in_electron_masses": {"300 K": [1.4, 1.4, 1.5, 2.5], "600 K": [2.0, 2.0, 2.1, 2.7], "900 K": [2.6, 2.6, 2.7, 3.0]}, "highest_power_factor_over_relaxation_time_1e10_W_per_m_K2_s": {"300 K": 12, "600 K": 30, "900 K": 41}, "doping_at_that_power_factor_per_cm3": {"300 K": 1e+21, "600 K": 1e+21, "900 K": 1e+21}, "seebeck_coefficient_at_that_power_factor_microvolt_per_K": {"300 K": 74, "600 K": 139, "900 K": 191}, "with_a_coefficient_of_at_least_100_microvolt_per_K": {"highest_power_factor_over_relaxation_time_1e10_W_per_m_K2_s": {"300 K": 9.9}, "doping_at_that_power_factor_per_cm3": {"300 K": 4e+20}, "seebeck_coefficient_at_that_power_factor_microvolt_per_K": {"300 K": 101}}, "gap_of_these_bands_eV": 1.31}, "structure": {"cell": {"a": 5.818, "c": 11.63}, "sites": [["Ta", "8c", 0, 0, 0.2434], ["Co", "8d", 0.2466, 0.25, 0.125], ["Al", "4a", 0, 0, 0], ["Sb", "4b", 0, 0, 0.5]], "relaxed_in": "r²SCAN", "starting_structure": "a calculated one from the Open Quantum Materials Database"}, "ground_state": {"method": "r²SCAN", "program": "dft", "energy_above_hull_meV_per_atom": 51, "magnetic_order": "none"}, "notes_on_the_results": {"notes": ["The bands are r²SCAN's, corrected by a fit to HSE06's own levels at 35 k-points. Near the edges the fit misses a point that is left out of it by about 6 meV, on average.", "The bands have a gap of 1.31 eV, against a gap of 1.05 eV in r²SCAN with spin–orbit coupling.", "Within 0.3 eV of their top, the valence bands have maxima at Γ (one valley), at Γ (one valley, 0.03 eV lower), at a point near k = (0.07, 0, 0.99) (one valley, in one spin–orbit branch, 0.20 eV lower), at the zone-boundary point k = (0.5, 0.5, 0) (2 valleys, 0.20 eV lower) and further off at other points. Here k is in the reciprocal axes of the conventional cell. Valleys with a barrier of under 15 meV between them count as one. Where the coupling parts the spins, a valley that is named for a point may lie beside it. Where two bands cross, the interpolation can make the crossing look like a valley.", "The sums count the calculated bands' states within 1.2 eV of the band edges, with BoltzTraP2's limit on the Fermi function's argument (fd._FD_XMAX) set to 60. For the second set, our script finds the mean squared velocity at each energy in bins of 0.005 meV, on up to eight randomly shifted k-meshes.", "BoltzTraP2 interpolated the bands from 120 k-points that symmetry leaves distinct, and misses further points near the edges by about 2 meV. As a check, the sums were repeated with those further points in the interpolation, with other random shifts. That changes the given tables of Seebeck coefficients and conductivities by 7% or less, with a coefficient's size taken as at least 86 μV/K and at most 500.", "The undoped crystal's own electrons and holes change the coefficient by 10 μV/K or more up to 10¹⁸ per cm³ at 900 K, and the second set's often at heavier doping and lower temperature too. Those values hang on the gap, and on giving electrons and holes the same relaxation time.", "The undoped values hang on the gap, and the coefficient above all on the assumption that electrons and holes have the same relaxation time. At 600 K the two sets disagree even in its sign, so the bands alone don't settle it. At 600 and 900 K they hold only for a perfect crystal, since a real one's defects can outnumber so few carriers. At 300 K so few carriers cross the gap that they aren't given.", "The highest power factor is sought among the dopings of 10¹⁷ to 10²¹ per cm³ that give the coefficient the carriers' own sign, and leave the Fermi level within 0.5 eV of the gap. At 300, 600 and 900 K it is still rising at one of those limits. At 300 K its coefficient is under 100 μV/K in size, so the carriers' own conduction of heat would leave a poor thermoelectric."]}, "run_times": {"this_property": ["r²SCAN+SOC single point with band energies, 5 runs (12 atoms, 75 k-points): from 19 s (bands at 5 k-points) to 54 s (bands at 27 k-points) on 16 vCPUs (Intel Xeon), summing to 3.3 min.", "Gaussian-process model of a hybrid's correction to the bands, 3 runs: 2 to 3 s each on 4 vCPUs, summing to 7 s.", "HSE06+SOC single point with band energies, 2 runs (12 atoms, 16 k-points, light settings): 5.2 min (bands at 12 k-points) and 5.3 min (bands at 18 k-points) on 16 vCPUs (Intel Xeon).", "BoltzTraP2, band interpolation and Boltzmann transport, 2 runs (12 atoms, 32 bands): 61 s (152 irreducible k-points) and 75 s (120 irreducible k-points) on 4 vCPUs (Intel Xeon).", "BoltzTraP2, band interpolation and search for valleys (12 atoms, 32 bands, 120 irreducible k-points): 4 s on 4 vCPUs (AMD EPYC).", "Together these used 3.8 vCPU-hours."]}}